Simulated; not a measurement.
{"formula": "Sr2MgAg4Ge3", "space_group": "P-4m2", "property": "orbital make-up of the electronic states", "method": {"name": "r²SCAN, with Löwdin's projections of the states", "program": "our DFT code", "known_error": "In our tests on 61 crystals, our DFT code and VASP agreed within 0.05 eV on a centre and 1 point on a share nine times in ten, but another choice of orbitals often changes a share by 10 to 60% of itself, and typically moves a centre by 0.1 eV, or by 0.3 for an early metal's d and 0.7 for a metal's p."}, "notes": ["Our DFT code projects the states on free atoms' orbitals, made orthogonal by Löwdin's method, and our own script averages over energy, so counts and shares are approximate.", "A shell's centre is the mean energy of the middle 80% of its filled states, over all its element's atoms, and its marks are the means around their 10% and 90% points. Its count includes its share of the bonds, so a formally empty shell has one too.", "Energies are from the Fermi level, and states are counted down to −12 eV, or −17 for Ge 4s and Ge 4p. A shell may have gaps between its marks, so its centre is a mean and needn't be a level. Weight in a distant band can pull a mark far out, and the centre too.", "Densities of states are of both spins, and are converged to about 5%, except beside narrow peaks and in dips. Those at the Fermi level are averaged over about 0.1 eV, so beside a steep edge they take in its tail.", "The rest of the states lies in shells that aren't named, such as most elements' outer s, or in no orbital, as between the atoms. Most metals' empty p shells aren't projected on, so their neighbours' counts and shares take in part of that weight.", "The empty d shell of Sr is projected on for the shares, and not for the counts.", "The d shell of Sr is wide enough to take in part of the neighbours' states, so its weight at the Fermi level can be too high."], "structure": {"cell": {"a": 4.441, "c": 11.217}, "sites": [["Sr", "2g", 0, 0.5, 0.2632], ["Mg", "1a", 0, 0, 0], ["Ag", "1c", 0.5, 0.5, 0.5], ["Ag", "1d", 0, 0, 0.5], ["Ag", "2g", 0, 0.5, 0.8619], ["Ge", "1b", 0.5, 0.5, 0], ["Ge", "2g", 0, 0.5, 0.6325]], "relaxed_in": "r²SCAN", "starting_structure": "a calculated one from the Alexandria database"}, "values": {"filled_shells": {"Ag 4d": {"electrons_per_atom": 9.8, "centre_eV": -5.21, "lower_mark_eV": -5.8, "upper_mark_eV": -4.2}, "Ge 4s": {"electrons_per_atom": 1.7, "centre_eV": -8.4, "lower_mark_eV": -9.5, "upper_mark_eV": -2.9}, "Ge 4p": {"electrons_per_atom": 3.6, "centre_eV": -2.34, "lower_mark_eV": -5.6, "upper_mark_eV": -0.4}}, "states_at_the_fermi_level_per_eV_per_atom": 0.44, "mean_states_per_eV_per_atom_in_ranges_from_the_fermi_level": {"−1.5 to 0 eV": 0.47, "−0.3 to 0 eV": 0.41, "0 to 0.3 eV": 0.44, "0 to 1.5 eV": 0.31}, "shares_at_the_fermi_level_percent": {"Ge 4p": 45, "Sr 4d": 26, "Ag 4d": 8, "Ge 4s": 2, "the rest": 20}, "states_at_the_fermi_level_per_eV_per_atom_of_its_element": {"Sr 4d": 0.56, "Ag 4d": 0.088, "Ge 4s": 0.031, "Ge 4p": 0.66}}, "ground_state": {"method": "r²SCAN", "program": "our DFT code", "energy_above_hull_meV_per_atom": 104, "magnetic_order": "none"}, "notes_on_the_results": {"notes": ["Within 1.5 eV of the Fermi level the density of states, per eV and atom and averaged over about 0.1 eV, is highest (0.53) at −0.90 eV. It stays above half of that from −2.53 to +1.18 eV, which reaches beyond those 1.5 eV. Within 1.5 eV of the Fermi level it is lowest (0.18) at +1.40 eV."]}, "run_times": {"this_property": ["Our DFT code, r²SCAN single point with density of states, 2 runs (10 atoms, 256 k-points, 1,350-point k-mesh for the density of states): 29 to 55 s each on 16 vCPUs.", "Of these, the runs added for the analysis of the shells (methods run: r²SCAN) used 15 vCPU-minutes.", "Of these, the runs added for the analysis of the Fermi level (methods run: r²SCAN) used 7.7 vCPU-minutes.", "A calculation may also rest on runs that weren't added for it."]}}